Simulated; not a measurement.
{"formula": "La2NiPd4Sb3", "space_group": "P-4m2", "property": "Bader charges", "method": {"name": "r²SCAN, with Bader's analysis of the density", "program": "our DFT code", "known_error": "In our tests on over 100 crystals, our DFT code's and VASP's mean charges of an element differed by 0.01 e in the median, and by about 0.3 e at most, in perchlorates, where our DFT code's match a calculation with all the electrons."}, "notes": ["Sites are numbered by element in the order of the structure's list, and are given only where an element's atoms differ by 0.05 e or more.", "A Bader charge is not an oxidation state: in a salt it's usually smaller, and in an alloy it also counts how the atoms share the space.", "Our own script averages the atoms' charges, and gives any maximum of the density on a bond between two like atoms of a non-metal or metalloid to those atoms.", "Electrons between the atoms, as in an electride, count as an atom's unless the density has a maximum there.", "The values leave out spin–orbit coupling.", "The remaining notes are on the crystal's structure and ground state.", "r²SCAN can give a metal moments that are too large, or that the real one lacks, and can choose the wrong order."], "caution": "The crystal's structure or ground state is in some doubt; see the notes after the results.", "structure": {"cell": {"a": 4.541, "c": 10.468}, "sites": [["La", "2g", 0, 0.5, 0.247], ["Ni", "1a", 0, 0, 0], ["Pd", "1c", 0.5, 0.5, 0.5], ["Pd", "1d", 0, 0, 0.5], ["Pd", "2g", 0, 0.5, 0.8834], ["Sb", "1b", 0.5, 0.5, 0], ["Sb", "2g", 0, 0.5, 0.6352]], "relaxed_in": "r²SCAN", "starting_structure": "a calculated one from the Alexandria database"}, "values": {"mean_charges_e": {"La": 1.61, "Ni": -0.01, "Pd": -0.71, "Sb": -0.12}, "charges_of_unlike_sites_e": {"Pd1": -0.6, "Pd2": -0.59, "Pd3": -0.83, "Sb1": -0.04, "Sb2": -0.17}, "mean_basin_volumes_Å3": {"La": 22.9, "Ni": 15.7, "Pd": 20.9, "Sb": 23.7}}, "ground_state": {"method": "r²SCAN", "program": "our DFT code", "energy_above_hull_meV_per_atom": 73, "magnetic_order": "antiferromagnetic", "kind_of_order_is_decided_in_this_method": false}, "notes_on_the_results": {"notes": ["The remaining notes are on the crystal's structure and ground state.", "The magnetic order is undecided, since the lowest states are too close to rank with confidence."]}, "run_times": {"this_property": ["Our DFT code, r²SCAN single point with Bader charges (20 atoms, 256 k-points, spin-polarised): 91 s on 16 vCPUs (AMD EPYC)."]}}